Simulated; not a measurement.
{"material": "amorphous SiO₂/largely crystalline HfO₂ with an oxide layer of 50% Dy and 50% Mg", "family": "dipole layers between amorphous silica and largely crystalline hafnia", "design": {"dopant": "Mg", "codopant": "Dy", "share": 50}, "added_cations_1e14_per_cm2": {"Dy": 3.63, "Mg": 3.63}, "method": "Learned potentials made this structure. NEP89 quenched the two films, and PET-MAD relaxed them, and then, with every mass set to 25 u, melted the middle of the stack at 5000 K, held it at 3200 K for 4.5 ps, cooled it to 1400 K in 9 ps and then to 100 K, and relaxed it. r²SCAN in our DFT code at 500 eV (PAW, Γ point, dipole correction) then relaxed it for up to 12 steps, towards 0.12 eV/Å. Atoms tagged 0 stayed where the potentials put them, and those tagged 2 moved as one body. The undoped stacks' and crystalline oxides' values were calculated beforehand in our DFT code, with the same PAW files. A threshold shift is the vacuum step of a blank, which is the same stack with a layer of HfO₂, less this stack's. The learned potential is poor for open 4f shells, so it melted Y in place of Dy, and only the DFT relaxation tells the two apart. There Dy is trivalent, with its 4f electrons held in the core, so their levels are left out of the gap.", "check_against_measurements": "This method missed its check: for six elements, differences between mean shifts were 0.32 V off, where 0.25 was allowed and predicting no change gives 0.44. That supports a large change's direction, and not its size. The other quantities are unchecked. Measured with Dy alone, in other stacks: about −0.25 V from a 1 nm cap, of which an unknown share reached the interface (Van Elshocht et al., Journal of Vacuum Science and Technology B 27, 209, 2009).", "limits": "There is no silicon channel, gate metal or fixed charge, and the layer was put at the interface by hand. The potentials have no explicit long-range electrostatics. PET-MAD's energies favour large dipoles more than r²SCAN's do, so it probably exaggerates differences between layers. The slab's free faces can set its gap. The melt's height is fixed by an assumed volume for each oxide, which the added thickness mostly repeats.", "note": "This is one small glass. Its step scatters from glass to glass by 0.6 to 1.2 V, depending on the layer, so only the mean of many is a prediction. A state's shares are as our DFT code divides it among the atoms, and another division would give other shares.", "caution": "Some of these results are doubtful; see the notes after them.", "zero_of_the_shifts": "The blank only adds HfO₂ to HfO₂, which should shift nothing, yet its vacuum step lies 0.26 ± 0.05 V from that of the stack with no layer, for an unknown cause. So the zero of these shifts is unsure by about that much, and those from the blank were mostly more negative than the measured ones.", "threshold_shift_of_all_cells_V": {"mean": -0.388, "standard_error": 0.078, "cells": 128, "mean_from_the_stack_with_no_layer": -0.124}, "r2SCAN": {"vacuum_step_hafnia_less_silica_eV": 0.734, "slab_gap_eV": 3.39, "highest_filled_state_shares": {"O": 0.96, "Si": 0.0, "Hf": 0.04, "Dy": 0.0, "Mg": 0.0}, "lowest_empty_state_shares": {"O": 0.67, "Si": 0.29, "Hf": 0.0, "Dy": 0.03, "Mg": 0.01}, "threshold_shift_V": -2.575, "largest_force_left_eV_per_angstrom": 0.487, "dopants": {"Dy": {"effective_coordination_number": 5.0, "oxygen_bond_angstrom": 2.242, "share_of_its_oxygens_on_Si": 0.33, "share_of_its_oxygens_on_Hf": 0.61}, "Mg": {"effective_coordination_number": 4.33, "oxygen_bond_angstrom": 2.024, "share_of_its_oxygens_on_Si": 0.31, "share_of_its_oxygens_on_Hf": 0.81}}, "Si_O_Si_bridges": 44, "oxygens_on_one_Si": 8, "O_O_bonds": 0}, "structure_from_the_learned_potentials": {"cell_angstrom": [10.5, 10.5, 29.0], "elements": "O Si O Si O O Si Si O Si O Si O O O O Si O O O O Si Si O O O Si O O O O O Si O O O O Si O O O O Si O O Si Si Si O O O Si O O Si O O O O O O Si Si O O O O O Si Si Si Si O Hf O O Hf O O O Hf Hf O O O Hf O Hf O Hf O O Hf O O O O Hf O O O O O Hf Hf O O Hf Hf O O Hf Hf O Hf O O Hf O O O O O O O O Hf O Hf O Hf O O O O O O Hf O O O Hf Hf Hf O O Dy O O Dy O O O Dy O Mg Mg O Mg Dy Mg O", "tags": "001110000111110001010111100110010101011101101011111100110110000000000011112222222112121111212222121111112121222222222121111222211122121211112111111111111111111111", "positions_angstrom": [[10.264, 2.8, 5.634], [2.263, 7.018, 7.179], [4.792, 3.461, 15.425], [3.673, 3.208, 14.316], [2.532, 5.932, 11.173], [3.798, 2.827, 8.424], [10.419, 5.594, 7.674], [8.931, 3.667, 6.143], [3.517, 6.931, 6.176], [5.871, 6.798, 13.372], [5.988, 2.108, 9.616], [4.467, 2.687, 9.864], [7.315, 2.148, 12.15], [3.817, 10.22, 12.695], [2.628, 7.058, 8.759], [5.298, 7.05, 7.999], [6.586, 6.3, 8.592], [0.392, 0.378, 14.131], [7.691, 7.498, 8.657], [8.966, 6.807, 10.843], [1.378, 5.684, 6.995], [0.469, 1.063, 12.689], [3.947, 8.607, 12.528], [9.042, 2.394, 10.051], [0.4, 0.078, 11.354], [4.754, 1.205, 6.482], [3.985, 2.627, 6.819], [4.377, 2.036, 13.303], [1.954, 1.728, 12.465], [5.816, 10.239, 8.453], [1.142, 0.468, 6.264], [5.499, 8.382, 13.061], [9.658, 3.0, 8.704], [3.731, 8.242, 10.954], [2.437, 2.69, 6.271], [3.247, 4.362, 13.227], [10.167, 6.987, 8.451], [7.816, 5.789, 11.342], [4.273, 3.981, 10.772], [2.962, 7.872, 13.552], [7.506, 3.908, 5.357], [1.165, 8.187, 10.653], [6.063, 0.51, 9.831], [3.308, 9.922, 7.574], [6.401, 10.294, 11.143], [5.055, 7.336, 6.412], [0.417, 9.55, 10.121], [9.068, 7.612, 9.451], [6.666, 5.726, 10.146], [7.802, 0.845, 14.884], [9.379, 9.152, 9.787], [3.73, 5.065, 11.861], [1.452, 8.335, 6.67], [1.031, 9.946, 8.671], [2.512, 7.344, 10.337], [3.868, 1.384, 10.685], [5.306, 8.948, 6.188], [9.919, 2.268, 12.495], [7.347, 6.361, 12.821], [5.923, 6.235, 5.547], [10.247, 4.506, 8.856], [1.723, 9.815, 7.249], [6.281, 4.722, 6.118], [6.855, 5.044, 7.607], [4.933, 3.802, 6.19], [8.547, 2.899, 7.526], [9.44, 5.187, 6.453], [0.447, 2.175, 8.119], [0.943, 2.064, 6.55], [4.836, 10.209, 7.147], [3.421, 1.202, 12.248], [8.665, 2.78, 11.613], [4.266, 2.304, 19.5], [0.987, 7.872, 17.001], [0.663, 6.339, 23.58], [0.658, 8.781, 23.642], [9.412, 2.393, 23.219], [2.408, 6.388, 21.621], [4.158, 6.338, 23.578], [2.409, 1.141, 21.637], [2.408, 7.634, 23.21], [4.275, 2.894, 17.593], [2.575, 4.291, 17.732], [9.409, 9.113, 21.828], [2.605, 9.01, 16.692], [5.911, 2.393, 23.219], [3.969, 10.173, 19.721], [6.284, 1.346, 19.557], [10.045, 7.906, 18.624], [2.366, 5.503, 19.31], [5.906, 6.392, 21.62], [7.486, 2.681, 20.106], [0.662, 4.976, 22.103], [2.409, 3.859, 21.822], [7.66, 8.781, 23.643], [0.66, 3.538, 23.638], [8.061, 9.608, 17.334], [9.409, 7.637, 23.212], [1.01, 2.638, 19.759], [2.505, 7.343, 18.633], [5.535, 7.705, 18.713], [5.419, 4.67, 17.776], [7.638, 10.295, 19.951], [9.336, 5.955, 18.897], [4.16, 10.228, 22.119], [0.174, 9.965, 17.019], [9.412, 6.389, 21.624], [1.169, 4.389, 16.066], [7.661, 10.229, 22.122], [5.911, 3.864, 21.824], [7.661, 1.096, 23.596], [2.41, 2.391, 23.22], [0.66, 10.228, 22.12], [9.413, 3.859, 21.82], [7.663, 4.975, 22.101], [0.663, 1.094, 23.596], [4.158, 8.779, 23.64], [9.486, 9.918, 18.851], [4.161, 1.093, 23.595], [7.78, 4.32, 15.532], [4.182, 5.188, 20.025], [9.112, 4.005, 18.323], [0.757, 10.361, 19.892], [5.911, 9.117, 21.832], [7.663, 3.538, 23.634], [5.91, 1.145, 21.637], [5.909, 7.635, 23.21], [0.049, 7.879, 15.182], [6.858, 8.179, 16.912], [9.217, 1.355, 18.374], [4.159, 4.975, 22.103], [2.409, 9.114, 21.828], [7.718, 5.419, 20.038], [9.41, 1.14, 21.638], [0.012, 5.849, 17.117], [7.658, 6.341, 23.574], [2.742, 1.428, 17.525], [2.326, 1.233, 19.516], [0.505, 5.251, 19.957], [5.039, 8.861, 16.504], [4.159, 3.536, 23.636], [9.506, 2.729, 19.752], [3.884, 8.826, 18.247], [5.958, 5.857, 19.287], [7.664, 6.451, 17.604], [0.026, 2.773, 16.243], [8.983, 6.073, 15.301], [6.092, 1.896, 17.596], [7.794, 8.003, 15.162], [9.273, 9.723, 15.325], [0.308, 5.194, 14.443], [2.28, 6.44, 15.881], [4.929, 6.027, 12.282], [6.441, 0.703, 13.326], [2.351, 2.822, 15.118], [1.391, 6.803, 14.16], [6.009, 4.886, 15.939], [8.522, 4.392, 11.63], [1.266, 1.171, 16.14], [8.337, 2.526, 16.577], [3.747, 7.711, 15.452], [5.459, 6.461, 14.887]]}, "structure_after_r2SCAN": {"cell_angstrom": [10.5, 10.5, 29.0], "elements": "O Si O Si O O Si Si O Si O Si O O O O Si O O O O Si Si O O O Si O O O O O Si O O O O Si O O O O Si O O Si Si Si O O O Si O O Si O O O O O O Si Si O O O O O Si Si Si Si O Hf O O Hf O O O Hf Hf O O O Hf O Hf O Hf O O Hf O O O O Hf O O O O O Hf Hf O O Hf Hf O O Hf Hf O Hf O O Hf O O O O O O O O Hf O Hf O Hf O O O O O O Hf O O O Hf Hf Hf O O Dy O O Dy O O O Dy O Mg Mg O Mg Dy Mg O", "tags": "001110000111110001010111100110010101011101101011111100110110000000000011112222222112121111212222121111112121222222222121111222211122121211112111111111111111111111", "positions_angstrom": [[10.264, 2.8, 5.634], [2.263, 7.018, 7.179], [4.86, 3.382, 15.19], [3.734, 3.189, 14.103], [2.678, 5.96, 11.134], [3.798, 2.827, 8.424], [10.419, 5.594, 7.674], [8.931, 3.667, 6.143], [3.517, 6.931, 6.176], [6.158, 7.034, 13.517], [6.063, 2.148, 9.506], [4.572, 2.764, 9.825], [7.266, 2.116, 12.051], [3.715, 10.19, 12.541], [2.628, 7.058, 8.759], [5.298, 7.05, 7.999], [6.586, 6.3, 8.592], [0.418, 0.24, 13.949], [7.691, 7.498, 8.657], [8.974, 6.752, 10.817], [1.378, 5.684, 6.995], [0.479, 1.052, 12.578], [3.974, 8.579, 12.41], [9.06, 2.326, 10.016], [0.364, 0.081, 11.266], [4.754, 1.205, 6.482], [3.985, 2.627, 6.819], [4.379, 2.013, 13.088], [1.937, 1.741, 12.239], [5.816, 10.239, 8.453], [1.142, 0.468, 6.264], [5.502, 8.522, 13.032], [9.658, 3.0, 8.704], [3.826, 8.283, 10.807], [2.437, 2.69, 6.271], [3.354, 4.411, 13.106], [10.167, 6.987, 8.451], [7.826, 5.711, 11.289], [4.441, 4.058, 10.734], [2.912, 7.804, 13.313], [7.506, 3.908, 5.357], [1.207, 8.178, 10.654], [5.99, 0.556, 9.821], [3.308, 9.922, 7.574], [6.435, 10.275, 11.068], [5.055, 7.336, 6.412], [0.424, 9.512, 10.102], [9.063, 7.593, 9.453], [6.668, 5.695, 10.113], [7.802, 0.621, 14.597], [9.388, 9.118, 9.79], [3.953, 5.2, 11.84], [1.452, 8.335, 6.67], [1.031, 9.946, 8.671], [2.575, 7.366, 10.324], [4.013, 1.373, 10.563], [5.306, 8.948, 6.188], [9.885, 2.221, 12.471], [7.415, 6.215, 12.776], [5.923, 6.235, 5.547], [10.247, 4.506, 8.856], [1.723, 9.815, 7.249], [6.281, 4.722, 6.118], [6.855, 5.044, 7.607], [4.933, 3.802, 6.19], [8.547, 2.899, 7.526], [9.44, 5.187, 6.453], [0.447, 2.175, 8.119], [0.943, 2.064, 6.55], [4.836, 10.209, 7.147], [3.399, 1.174, 12.084], [8.642, 2.716, 11.568], [4.078, 2.047, 19.102], [0.816, 7.607, 16.627], [0.453, 6.026, 23.146], [0.448, 8.468, 23.207], [9.203, 2.08, 22.784], [2.199, 6.075, 21.187], [3.949, 6.025, 23.144], [2.2, 0.828, 21.203], [2.199, 7.321, 22.776], [4.112, 2.639, 17.199], [2.427, 4.081, 17.366], [9.199, 8.8, 21.394], [2.415, 8.782, 16.335], [5.702, 2.08, 22.785], [3.823, 9.924, 19.356], [6.054, 1.055, 19.131], [9.87, 7.59, 18.219], [2.145, 5.293, 18.939], [5.697, 6.079, 21.186], [7.283, 2.371, 19.676], [0.452, 4.662, 21.669], [2.2, 3.546, 21.387], [7.451, 8.468, 23.209], [0.45, 3.224, 23.203], [7.962, 9.116, 16.852], [9.2, 7.324, 22.777], [0.802, 2.369, 19.34], [2.324, 7.117, 18.244], [5.318, 7.379, 18.179], [5.323, 4.333, 17.545], [7.422, 9.968, 19.488], [9.129, 5.642, 18.431], [3.95, 9.914, 21.685], [0.005, 9.66, 16.637], [9.203, 6.076, 21.19], [1.076, 4.15, 15.698], [7.451, 9.916, 21.687], [5.702, 3.55, 21.39], [7.452, 0.782, 23.162], [2.201, 2.077, 22.785], [0.45, 9.914, 21.686], [9.204, 3.546, 21.385], [7.454, 4.662, 21.666], [0.454, 0.78, 23.162], [3.948, 8.466, 23.205], [9.275, 9.588, 18.461], [3.952, 0.78, 23.16], [7.719, 4.05, 15.093], [3.946, 4.917, 19.626], [8.929, 3.686, 17.905], [0.559, 10.072, 19.455], [5.701, 8.804, 21.397], [7.454, 3.225, 23.2], [5.701, 0.832, 21.203], [5.7, 7.322, 22.776], [-0.12, 7.617, 14.761], [6.577, 7.857, 16.438], [9.036, 1.023, 17.94], [3.95, 4.662, 21.668], [2.199, 8.8, 21.394], [7.52, 5.157, 19.581], [9.201, 0.826, 21.204], [-0.155, 5.565, 16.675], [7.448, 6.027, 23.14], [2.587, 1.135, 17.147], [2.123, 0.987, 19.122], [0.279, 4.972, 19.514], [4.872, 8.858, 16.182], [3.95, 3.223, 23.201], [9.292, 2.391, 19.342], [3.704, 8.629, 17.865], [5.715, 5.598, 18.981], [7.515, 6.139, 16.994], [-0.039, 2.52, 15.85], [8.91, 5.776, 14.812], [5.876, 1.574, 17.174], [7.428, 7.808, 14.493], [9.171, 9.458, 14.943], [0.256, 4.948, 14.022], [2.143, 6.229, 15.515], [5.063, 6.215, 12.34], [6.312, 0.631, 13.183], [2.419, 2.709, 14.857], [1.322, 6.589, 13.774], [6.093, 4.758, 15.827], [8.558, 4.326, 11.518], [1.122, 0.859, 15.835], [8.28, 2.28, 16.172], [3.589, 7.532, 15.175], [5.426, 6.461, 14.9]]}, "notes_on_the_results": {"known_limit": "Where our DFT code holds a lanthanide's 4f shell in the core, it uses pslibrary's PAW files with an added f projector. That projector was set by agreement with VASP, so a repeat in VASP isn't wholly independent. "}, "run_times": ["melt and quench of 2 cells with the learned potential PET-MAD, 64 runs (162 atoms): 2,444 to 7,464 s each on 4 vCPUs (AMD EPYC, Intel Xeon).", "r²SCAN relaxation in our DFT code, 128 runs (162 atoms): 111 to 1,557 s each on 16 vCPUs (AMD EPYC, Intel Xeon).", "HSE06 single point in our DFT code, 4 runs (162 atoms): 434 to 1,188 s each on 16 vCPUs (AMD EPYC, Intel Xeon)."]}